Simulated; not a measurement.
{"step": "SiO* → O* + Si*", "face": "Ru(10-11)", "about": "Part of a network of reactions for the thermal atomic layer deposition of Ru on itself. The slab was cut from the crystal at rev-vdW-DF2's lattice (a = 2.711, c = 4.276 Å), and is 6.5 Å thick, with its lowest 50% of atoms held. In rev-vdW-DF2 its surface energy is 10% above that of the lowest face that was tried, (0001). In rev-vdW-DF2's tests of this slab with Cl, CO and an adatom, a finer k-mesh than the energies' moved an energy of adsorption by up to 0.02 eV (1.0%), a wider cell (where the site was the same) by 0.008 eV (0.4%), and more held layers by 0.09 eV (4.8%), where the percentages are of those energies' mean size.", "method": "Plane-wave PAW DFT in our DFT code. rev-vdW-DF2 made the structures and vibrations, from starts that learned potentials proposed, and r²SCAN+rVV10, optB88-vdW and RPBE are single points on those structures. optB88-vdW is close kin to rev-vdW-DF2, so their agreement shows little, and RPBE has no dispersion, so it binds large fragments too weakly. A star marks what is adsorbed. Each fragment is alone in its cell on a clean face, where a film that grows is crowded and rough. Energies are electronic, with no zero-point energy unless they say so. The slab is Ru56, with its lowest 28 atoms held, in a cell of 0.93 nm² by 22.5 Å, with a dipole correction. Its k-mesh is 2×2 shifted for structures and 3×3 for energies, which are extrapolated from a Gaussian smearing of 0.2 eV. Each energy had a search for lower electronic states. rev-vdW-DF2's also tested for a magnet, and the other methods have spin only where it found one. Wavenumbers are with the slab held still, so by the reduced mass the stretch of a bond to one of its atoms is too low, by up to about half where that atom is much the lighter. Reactants and products are each at their lowest found, and apart, from runs that aren't among those timed here. Free molecules and solids were relaxed in rev-vdW-DF2 too, in cells and meshes of their own, and each method has one cutoff for them and the slab. Atoms count as bonded within 1.22 times the sum of their covalent radii plus 0.1 Å, and hollows of different stacking aren't told apart.", "search": "The learned potential PET-MAD began 18 scans and 40 guesses with the bonds half made, and refined the lowest, which it also tried at 24 other places. Another learned potential climbed from 32 copies of the lowest tops. DFT tried 3 of the lowest paths, and a lower one may exist. Moves between sites and conformers are taken to be faster than the step. One calculator jumped between all these structures, which is the likely cause of any warning on its trajectory's energy.", "known_errors": ["Against 15 barriers of small molecules on Ru, Rh, Ir and NiAl, derived from measurements (three are those of functionals that match molecular beams, one of them RPBE), the mean absolute error was 0.41 eV (46% of the mean size) in rev-vdW-DF2, 0.50 (55%) in r²SCAN+rVV10, 0.35 (39%) in optB88-vdW and 0.16 (18%) in RPBE. On average rev-vdW-DF2 put the 7 from the gas 0.56 eV (77%) too low, the 5 splittings on the surface 0.29 eV (31%) too low and the 3 recombinations 0.28 eV (22%) too high. In rev-vdW-DF2, 29 differences between them of over 0.2 eV (0.87 on average) were 58% off, and 86% had the right sign. So rev-vdW-DF2 missed our pass mark (0.2 eV and 25%, with differences under 50% off and 85% right in sign). RPBE met it. Trends between faces are barely tested. No measured case had a halogen, a precursor or a large ligand, or was on Mo or a silicide.", "No measured case had B, Si, P, a bare cluster or a C–C scission, and the error in an energy of formation grows with each atom.", "A random 162 steps were searched again on PET-MAD alone, about three times as hard and from another seed. In rev-vdW-DF2 its top was over 0.1 eV lower (about 14% of a typical barrier) in 24, and that much higher in 11. Only 10 of the lower ones were converged saddles that lead to the products, and those were at most 0.5 eV lower.", "As a test of the program alone, VASP made r²SCAN+rVV10 single points on the same structures for 1099 steps of smaller fragments without spin. Its barriers differed from our DFT code's by a mean 0.004 eV (0.6% of their mean size), and by at most 0.03."], "outcome": "The top is a saddle that was converged on DFT's forces, with a negative curvature along its mode. DFT relaxations from its two sides gave the structures before and after it. Those could stop at 0.05 eV/Å, so either may be a shelf and no true minimum.", "top_above_the_reactants_eV": {"rev-vdW-DF2": 0.42, "r²SCAN+rVV10": 0.51, "optB88-vdW": 0.47, "RPBE": 0.43, "range": "0.09 eV, 20% of their mean size (0.09 eV without RPBE)"}, "top_above_the_free_molecule_eV": {"rev-vdW-DF2": -3.07, "r²SCAN+rVV10": -3.54, "optB88-vdW": -2.88, "RPBE": -2.34, "range": "1.20 eV, 41% of their mean size (0.66 eV without RPBE)", "signs": "agree"}, "reaction_energy_eV": {"rev-vdW-DF2": -0.62, "r²SCAN+rVV10": -0.68, "optB88-vdW": -0.54, "RPBE": -0.59, "range": "0.14 eV, 23% of their mean size (0.14 eV without RPBE)", "signs": "agree"}, "rates": {"about": "By transition-state theory, at kT/h over the highest in free energy of the top and the two sides, with no tunnelling, diffusion or count of equivalent paths. Where two fragments meet, a constant is per site, and is to be multiplied by both coverages. The adsorbate's atoms vibrate harmonically on a rigid slab, with imaginary modes and those under 50 cm⁻¹ raised to that, which understates the entropy of what is loosely bound.", "°C": [200, 300, 400], "forward": {"rev-vdW-DF2_zero_point_change_to_the_top_eV": -0.03, "rev-vdW-DF2_prefactor_over_the_top_at_300_°C_per_s": "6.7e+12", "log10_rate_constant_per_s": {"rev-vdW-DF2": [8.7, 9.4, 10.0], "r²SCAN+rVV10": [7.7, 8.7, 9.3], "optB88-vdW": [8.2, 9.0, 9.6], "RPBE": [8.6, 9.3, 9.9], "range": [1.0, 0.7, 0.7], "range_without_RPBE": [1.0, 0.7, 0.7]}}, "backward": {"rev-vdW-DF2_zero_point_change_to_the_top_eV": -0.03, "rev-vdW-DF2_prefactor_over_the_top_at_300_°C_per_s": "1.2e+13", "log10_rate_constant_per_s": {"rev-vdW-DF2": [2.4, 4.3, 5.6], "r²SCAN+rVV10": [0.7, 2.9, 4.5], "optB88-vdW": [2.6, 4.5, 5.8], "RPBE": [2.5, 4.4, 5.7], "range": [1.9, 1.6, 1.3], "range_without_RPBE": [1.9, 1.6, 1.3]}}, "from_the_gas": {"about": "Of an ideal gas that is trapped at every collision, and then either leaves or takes this step, on 15 sites a nm².", "collisions_per_site_and_s_at_10_Pa": [12000.0, 11000.0, 10000.0], "log10_chance_per_collision": {"rev-vdW-DF2": [0.0, 0.0, 0.0], "r²SCAN+rVV10": [0.0, 0.0, 0.0], "optB88-vdW": [0.0, 0.0, 0.0], "RPBE": [0.0, 0.0, 0.0], "range": [0.0, 0.0, 0.0], "range_without_RPBE": [0.0, 0.0, 0.0]}}}, "in_rev-vdW-DF2": {"apart": {"SiO*": "O to 2 Ru; Si to 4 Ru", "O*": "O to 3 Ru", "Si*": "Si to 4 Ru"}, "along_the_path": {"before": {"eV_against_the_top_on_the_structures_mesh": -0.26, "parting_O1–Si2_Å": 1.7, "bonded": "O to 3 Ru; Si to 4 Ru"}, "top": {"eV_against_the_top_on_the_structures_mesh": 0.0, "parting_O1–Si2_Å": 2.1, "bonded": "O to 2 Ru; Si to 4 Ru"}, "after": {"eV_against_the_top_on_the_structures_mesh": -0.79, "parting_O1–Si2_Å": 3.13, "bonded": "O to 3 Ru; Si to 4 Ru"}}, "at_the_top": {"bonds_to_the_slab_Å": {"O1–Ru(s)": [2.02, 2.07], "Si2–Ru(s)": [2.4, 2.41, 2.5, 2.58]}, "own_bonds_Å": {"O1–Si2": 2.1}, "bader_charge_e": -0.31, "bader_charges_e": {"O1": -0.97, "Si2": 0.66}, "work_function_eV": {"clean": 5.2, "with_it": 5.28}, "d_band_centre_of_the_bonded_atoms_when_clean_eV": -1.38, "largest_move_of_a_slab_atom_Å": 0.1, "wavenumbers_cm-1": "274i 167 236 277 292 509", "structure_Å": "O1 0.00 0.00 1.43; Si2 -1.89 0.90 1.37; Ru(s) -0.87 -0.45 -0.34; Ru(s) 1.30 0.91 0.09; Ru(s) -0.91 2.33 -0.29; Ru(s) -3.56 -0.44 0.08; Ru(s) -3.59 2.30 0.03"}}, "notes": ["No barrier was sought between the gas and its adsorbed state."], "run_times": ["a search for a fragment's poses with the learned potential PET-MAD (58 atoms): 110 s on 16 vCPUs (Intel Xeon).", "a search for a step's saddles with the learned potential PET-MAD (58 atoms): 203 s on 16 vCPUs (AMD EPYC).", "rev-vdW-DF2 search for a saddle and its ends in our DFT code, with the learned potential PET-MAD choosing the steps, 2 runs (58 atoms): 888 to 1,046 s each on 16 vCPUs (Intel Xeon).", "rev-vdW-DF2 relaxation of a slab in our DFT code (56 atoms): 27 s on 16 vCPUs (AMD EPYC).", "rev-vdW-DF2 single point on a slab in our DFT code, with a search for lower electronic states, 3 runs (56 to 58 atoms): 19 to 622 s each on 16 vCPUs (AMD EPYC, Intel Xeon).", "r²SCAN+rVV10 single point on a slab in our DFT code, with a search for lower electronic states, 2 runs (56 to 58 atoms): 134 to 339 s each on 16 vCPUs (AMD EPYC, Intel Xeon).", "optB88-vdW single point on a slab in our DFT code, with a search for lower electronic states, 2 runs (56 to 58 atoms): 45 to 102 s each on 16 vCPUs (AMD EPYC, Intel Xeon).", "RPBE single point on a slab in our DFT code, with a search for lower electronic states, 2 runs (56 to 58 atoms): 65 to 75 s each on 16 vCPUs (Intel Xeon).", "searches for saddles and their ends with a learned potential, and not DFT (58 atoms): 13 s on one shared H100.", "rev-vdW-DF2 force constants of an adsorbate by finite differences in our DFT code (58 atoms): 415 s on 16 vCPUs (Intel Xeon)."]}